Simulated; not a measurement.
{"material": "amorphous SiO₂/largely crystalline HfO₂ with an oxide layer of 50% Tm and 50% Y", "family": "dipole layers between amorphous silica and largely crystalline hafnia", "design": {"dopant": "Y", "codopant": "Tm", "share": 50}, "added_cations_1e14_per_cm2": {"Tm": 3.63, "Y": 3.63}, "method": "Learned potentials made this structure. NEP89 quenched the two films, and PET-MAD relaxed them, and then, with every mass set to 25 u, melted the middle of the stack at 5000 K, held it at 3200 K for 4.5 ps, cooled it to 1400 K in 9 ps and then to 100 K, and relaxed it. r²SCAN in our DFT code at 500 eV (PAW, Γ point, dipole correction) then relaxed it for up to 12 steps, towards 0.12 eV/Å. Atoms tagged 0 stayed where the potentials put them, and those tagged 2 moved as one body. The undoped stacks' and crystalline oxides' values were calculated beforehand in our DFT code, with the same PAW files. A threshold shift is the vacuum step of a blank, which is the same stack with a layer of HfO₂, less this stack's. The learned potential is poor for open 4f shells, so it melted Lu in place of Tm, and only the DFT relaxation tells the two apart. There Tm is trivalent, with its 4f electrons held in the core, so their levels are left out of the gap.", "check_against_measurements": "This method missed its check: for six elements, differences between mean shifts were 0.32 V off, where 0.25 was allowed and predicting no change gives 0.44. That supports a large change's direction, and not its size. The other quantities are unchecked. No measured shift was compared for Tm. Measured with Y alone, in other stacks: −0.14 V for 0.1 nm of its oxide, and −0.22 V for 0.7 nm (Zheng et al., IEEE Transactions on Electron Devices, 2022).", "limits": "There is no silicon channel, gate metal or fixed charge, and the layer was put at the interface by hand. The potentials have no explicit long-range electrostatics. PET-MAD's energies favour large dipoles more than r²SCAN's do, so it probably exaggerates differences between layers. The slab's free faces can set its gap. The melt's height is fixed by an assumed volume for each oxide, which the added thickness mostly repeats.", "note": "This is one small glass. Its step scatters from glass to glass by 0.6 to 1.2 V, depending on the layer, so only the mean of many is a prediction. A state's shares are as our DFT code divides it among the atoms, and another division would give other shares.", "caution": "Some of these results are doubtful; see the notes after them.", "zero_of_the_shifts": "The blank only adds HfO₂ to HfO₂, which should shift nothing, yet its vacuum step lies 0.26 ± 0.05 V from that of the stack with no layer, for an unknown cause. So the zero of these shifts is unsure by about that much, and those from the blank were mostly more negative than the measured ones.", "threshold_shift_of_all_cells_V": {"mean": -0.305, "standard_error": 0.077, "cells": 127, "mean_from_the_stack_with_no_layer": -0.043}, "r2SCAN": {"vacuum_step_hafnia_less_silica_eV": -1.946, "slab_gap_eV": 3.937, "highest_filled_state_shares": {"O": 0.94, "Si": 0.04, "Hf": 0.0, "Tm": 0.01, "Y": 0.02}, "lowest_empty_state_shares": {"O": 0.4, "Si": 0.0, "Hf": 0.6, "Tm": 0.0, "Y": 0.0}, "threshold_shift_V": 0.557, "largest_force_left_eV_per_angstrom": 0.104, "dopants": {"Tm": {"effective_coordination_number": 5.38, "oxygen_bond_angstrom": 2.223, "share_of_its_oxygens_on_Si": 0.65, "share_of_its_oxygens_on_Hf": 0.3}, "Y": {"effective_coordination_number": 5.06, "oxygen_bond_angstrom": 2.249, "share_of_its_oxygens_on_Si": 0.53, "share_of_its_oxygens_on_Hf": 0.42}}, "Si_O_Si_bridges": 39, "oxygens_on_one_Si": 18, "O_O_bonds": 0}, "structure_from_the_learned_potentials": {"cell_angstrom": [10.5, 10.5, 29.0], "elements": "O O O Si O O Si Si O O O O O O Si O O Si Si O O O Si O O Si Si Si Si O O O Si Si O O O O O O O O O Si O Si O O O O O O Si Si Si O Si O Si O Si O O Si O Si Si O O O O O O O Hf O O O Hf O O O Hf O O O O Hf Hf Hf O Hf Hf Hf O Hf Hf O Hf O Hf Hf O O O Hf Hf O O O O O Hf O O O Hf O O O Hf Hf O Hf O Hf Hf O O O O O O O O O Hf O O O O O O O O O O O O Tm Y O O O O Y Tm O Y O Tm O Tm Y", "tags": "00101011101100111000011000001111010101111000110011001100011111110000110021212221121112122211212111211121221221111212221222212111111222112222121211111111111111111111", "positions_angstrom": [[1.993, 1.491, 8.724], [4.124, 2.274, 7.327], [0.475, 9.355, 13.487], [9.264, 4.665, 5.803], [8.671, 9.248, 10.011], [5.684, 2.677, 5.296], [4.571, 9.859, 9.412], [3.583, 3.683, 11.119], [8.758, 3.385, 9.647], [8.797, 4.752, 7.358], [0.2, 10.404, 11.158], [1.003, 5.884, 9.677], [2.145, 7.383, 7.787], [10.11, 0.345, 8.48], [6.911, 6.158, 9.873], [3.079, 10.312, 12.473], [3.481, 3.592, 9.523], [0.971, 0.713, 7.717], [4.201, 2.12, 5.721], [4.209, 0.537, 5.359], [8.827, 8.846, 5.813], [2.239, 1.628, 18.653], [8.932, 4.224, 11.042], [0.707, 1.694, 6.434], [6.186, 9.282, 5.792], [2.077, 8.446, 6.555], [9.853, 7.606, 6.122], [4.667, 9.713, 6.18], [3.929, 0.991, 11.801], [6.059, 7.42, 14.421], [7.97, 6.241, 15.743], [6.707, 4.839, 8.898], [0.854, 7.152, 8.752], [6.518, 5.968, 15.085], [7.365, 2.613, 7.427], [5.072, 3.966, 11.625], [4.688, 10.034, 7.769], [3.491, 8.819, 9.957], [8.538, 9.648, 12.703], [0.684, 8.531, 9.666], [3.022, 2.344, 11.818], [10.065, 7.369, 7.749], [2.804, 2.816, 5.148], [7.881, 3.848, 8.344], [4.313, 0.772, 10.225], [9.054, 2.591, 13.588], [1.689, 9.894, 7.159], [1.978, 3.761, 7.425], [4.098, 4.382, 14.091], [5.746, 6.576, 10.865], [3.549, 8.567, 5.879], [7.71, 10.076, 7.816], [9.832, 10.03, 16.464], [1.135, 5.577, 11.294], [2.926, 2.761, 8.294], [8.186, 3.61, 5.13], [1.425, 3.113, 6.04], [6.088, 9.499, 9.865], [9.975, 10.346, 12.672], [8.307, 3.276, 12.245], [7.385, 9.031, 9.065], [7.785, 2.053, 14.414], [10.03, 1.389, 13.154], [10.124, 9.804, 9.759], [9.304, 6.249, 5.386], [7.235, 2.443, 5.804], [7.643, 9.903, 6.205], [7.726, 0.898, 5.514], [7.286, 7.413, 8.853], [10.476, 4.457, 11.511], [0.268, 4.088, 5.47], [0.856, 7.983, 5.571], [8.292, 4.918, 23.818], [6.614, 7.019, 18.64], [1.748, 3.165, 23.442], [9.52, 3.817, 17.733], [8.29, 1.418, 23.813], [0.277, 10.166, 22.056], [9.663, 8.415, 22.343], [4.24, 1.409, 20.281], [9.139, 9.879, 17.963], [0.275, 3.167, 22.054], [5.508, 5.295, 18.331], [6.379, 9.822, 19.243], [9.565, 4.904, 20.187], [3.0, 10.173, 21.858], [4.323, 3.63, 17.949], [1.749, 10.166, 23.444], [1.749, 6.664, 23.437], [7.0, 6.665, 23.445], [4.417, 5.01, 20.163], [3.278, 3.051, 19.581], [4.415, 8.418, 22.34], [2.987, 10.338, 19.729], [3.043, 8.418, 23.81], [8.127, 10.39, 19.654], [8.159, 6.454, 19.728], [0.337, 8.719, 16.553], [6.996, 3.165, 23.442], [2.729, 9.638, 15.354], [8.508, 3.086, 19.308], [0.403, 5.114, 18.501], [0.6, 1.417, 23.87], [3.916, 8.443, 20.154], [3.043, 4.915, 23.808], [9.663, 1.416, 22.342], [0.027, 8.391, 18.595], [5.852, 8.42, 23.87], [5.525, 3.165, 22.052], [2.711, 2.194, 15.77], [9.346, 1.48, 20.233], [10.177, 6.787, 14.535], [9.768, 5.227, 15.651], [3.002, 6.667, 21.854], [5.602, 5.287, 16.268], [5.528, 6.668, 22.056], [4.41, 1.415, 22.342], [0.602, 4.919, 23.868], [9.102, 8.408, 20.126], [8.251, 10.166, 21.859], [6.998, 10.166, 23.442], [9.661, 4.916, 22.343], [8.293, 8.416, 23.816], [2.215, 0.601, 16.674], [0.602, 8.413, 23.869], [3.089, 6.597, 19.774], [4.064, 3.585, 15.839], [2.654, 4.975, 11.57], [8.217, 5.67, 10.819], [1.959, 4.578, 19.585], [7.126, 4.601, 19.36], [8.25, 6.666, 21.86], [0.277, 6.665, 22.048], [5.851, 4.916, 23.867], [3.533, 9.996, 17.87], [4.062, 6.701, 18.048], [4.414, 4.916, 22.338], [5.849, 1.415, 23.869], [2.996, 3.162, 21.855], [3.042, 1.418, 23.818], [7.567, 1.636, 18.299], [8.247, 3.17, 21.858], [1.061, 6.931, 12.114], [5.529, 10.167, 22.049], [5.195, 1.037, 12.833], [1.16, 9.698, 19.451], [5.758, 9.897, 15.989], [5.53, 2.406, 15.499], [0.995, 5.353, 16.609], [2.106, 8.742, 11.509], [8.439, 8.127, 14.177], [6.634, 5.051, 13.774], [9.429, 6.607, 18.183], [9.82, 3.744, 14.408], [8.584, 9.908, 15.482], [4.732, 6.04, 12.669], [1.521, 7.948, 14.571], [3.342, 7.771, 13.307], [5.285, 8.717, 17.825], [1.312, 6.955, 19.046], [5.998, 3.001, 13.385], [0.241, 0.826, 16.384], [7.023, 1.05, 16.199], [4.508, 9.555, 14.132]]}, "structure_after_r2SCAN": {"cell_angstrom": [10.5, 10.5, 29.0], "elements": "O O O Si O O Si Si O O O O O O Si O O Si Si O O O Si O O Si Si Si Si O O O Si Si O O O O O O O O O Si O Si O O O O O O Si Si Si O Si O Si O Si O O Si O Si Si O O O O O O O Hf O O O Hf O O O Hf O O O O Hf Hf Hf O Hf Hf Hf O Hf Hf O Hf O Hf Hf O O O Hf Hf O O O O O Hf O O O Hf O O O Hf Hf O Hf O Hf Hf O O O O O O O O O Hf O O O O O O O O O O O O Tm Y O O O O Y Tm O Y O Tm O Tm Y", "tags": "00101011101100111000011000001111010101111000110011001100011111110000110021212221121112122211212111211121221221111212221222212111111222112222121211111111111111111111", "positions_angstrom": [[1.993, 1.491, 8.724], [4.124, 2.274, 7.327], [0.664, 9.592, 13.445], [9.264, 4.665, 5.803], [8.679, 9.269, 10.036], [5.684, 2.677, 5.296], [4.595, 9.894, 9.413], [3.628, 3.751, 11.088], [8.768, 3.392, 9.648], [8.797, 4.752, 7.358], [0.267, 10.493, 11.106], [0.999, 5.861, 9.637], [2.145, 7.383, 7.787], [10.11, 0.345, 8.48], [6.953, 6.19, 9.841], [3.246, 10.391, 12.439], [3.513, 3.611, 9.498], [0.971, 0.713, 7.717], [4.201, 2.12, 5.721], [4.209, 0.537, 5.359], [8.827, 8.846, 5.813], [2.174, 2.188, 18.607], [8.982, 4.288, 10.998], [0.707, 1.694, 6.434], [6.186, 9.282, 5.792], [2.077, 8.446, 6.555], [9.853, 7.606, 6.122], [4.667, 9.713, 6.18], [4.062, 1.094, 11.771], [6.114, 7.758, 14.399], [7.954, 6.435, 15.731], [6.718, 4.848, 8.905], [0.854, 7.152, 8.752], [6.5, 6.278, 15.035], [7.365, 2.613, 7.427], [5.099, 4.086, 11.615], [4.688, 10.034, 7.769], [3.482, 8.911, 10.0], [8.672, 9.898, 12.696], [0.684, 8.532, 9.677], [3.099, 2.407, 11.798], [10.065, 7.369, 7.749], [2.804, 2.816, 5.148], [7.881, 3.848, 8.344], [4.431, 0.841, 10.2], [9.192, 2.806, 13.584], [1.689, 9.894, 7.159], [1.978, 3.761, 7.425], [4.058, 4.655, 14.057], [5.811, 6.638, 10.848], [3.549, 8.567, 5.879], [7.71, 10.076, 7.816], [9.836, 10.51, 16.402], [1.165, 5.614, 11.253], [2.926, 2.761, 8.294], [8.186, 3.61, 5.13], [1.425, 3.113, 6.04], [6.101, 9.48, 9.861], [10.123, 10.556, 12.651], [8.336, 3.431, 12.265], [7.407, 9.039, 9.064], [7.943, 2.295, 14.454], [10.171, 1.619, 13.099], [10.135, 9.812, 9.759], [9.304, 6.249, 5.386], [7.235, 2.443, 5.804], [7.643, 9.903, 6.205], [7.726, 0.898, 5.514], [7.328, 7.429, 8.811], [10.524, 4.475, 11.486], [0.268, 4.088, 5.47], [0.856, 7.983, 5.571], [8.214, 5.559, 23.79], [6.532, 7.57, 18.624], [1.67, 3.806, 23.414], [9.528, 4.451, 17.63], [8.212, 2.06, 23.786], [0.198, 10.807, 22.029], [9.585, 9.056, 22.315], [4.17, 2.051, 20.258], [9.134, 10.523, 17.913], [0.196, 3.808, 22.027], [5.435, 5.834, 18.286], [6.372, 10.47, 19.134], [9.523, 5.528, 20.132], [2.921, 10.814, 21.831], [4.242, 4.169, 17.913], [1.67, 10.807, 23.416], [1.671, 7.306, 23.41], [6.921, 7.307, 23.418], [4.362, 5.617, 20.129], [3.162, 3.638, 19.515], [4.337, 9.059, 22.312], [2.937, 10.972, 19.706], [2.965, 9.059, 23.782], [8.098, 11.037, 19.614], [8.089, 7.061, 19.698], [0.379, 9.25, 16.606], [6.917, 3.806, 23.415], [2.77, 9.918, 15.397], [8.506, 3.718, 19.231], [0.357, 5.812, 18.419], [0.522, 2.058, 23.842], [3.892, 9.053, 20.131], [2.965, 5.556, 23.78], [9.584, 2.057, 22.315], [-0.023, 9.033, 18.644], [5.773, 9.061, 23.842], [5.446, 3.806, 22.024], [2.846, 2.478, 15.701], [9.305, 2.134, 20.212], [10.087, 7.17, 14.481], [9.769, 5.541, 15.546], [2.923, 7.309, 21.826], [5.52, 5.72, 16.226], [5.449, 7.309, 22.028], [4.332, 2.056, 22.315], [0.524, 5.56, 23.84], [9.027, 9.056, 20.121], [8.172, 10.808, 21.831], [6.92, 10.807, 23.414], [9.582, 5.558, 22.315], [8.215, 9.057, 23.788], [2.189, 0.957, 16.581], [0.524, 9.054, 23.841], [3.052, 7.209, 19.742], [4.158, 3.91, 15.794], [2.69, 5.037, 11.514], [8.292, 5.734, 10.75], [1.892, 5.213, 19.502], [7.091, 5.182, 19.285], [8.171, 7.307, 21.832], [0.199, 7.307, 22.02], [5.772, 5.557, 23.839], [3.492, 10.536, 17.876], [4.009, 7.262, 18.01], [4.336, 5.557, 22.31], [5.771, 2.057, 23.841], [2.918, 3.803, 21.827], [2.963, 2.059, 23.79], [7.571, 2.254, 18.272], [8.168, 3.811, 21.83], [1.1, 6.973, 12.05], [5.451, 10.808, 22.022], [5.307, 1.23, 12.823], [1.103, 10.33, 19.505], [5.768, 10.256, 15.977], [5.676, 2.797, 15.467], [0.957, 6.038, 16.513], [2.075, 8.855, 11.571], [8.358, 8.466, 14.185], [6.574, 5.334, 13.745], [9.364, 7.278, 18.198], [9.94, 4.019, 14.344], [8.587, 10.233, 15.466], [4.654, 6.208, 12.595], [1.532, 8.174, 14.754], [3.298, 7.924, 13.434], [5.229, 9.249, 17.841], [1.292, 7.604, 18.99], [6.154, 3.202, 13.32], [0.224, 1.308, 16.209], [7.069, 1.388, 16.228], [4.537, 9.724, 14.148]]}, "notes_on_the_results": {"known_limit": "Where our DFT code holds a lanthanide's 4f shell in the core, it uses pslibrary's PAW files with an added f projector. That projector was set by agreement with VASP, so a repeat in VASP isn't wholly independent. "}, "run_times": ["melt and quench of 2 cells with the learned potential PET-MAD, 64 runs (164 atoms): 2,358 to 5,002 s each on 4 vCPUs (AMD EPYC, Intel Xeon).", "r²SCAN relaxation in our DFT code, 128 runs (164 atoms): 153 to 1,364 s each on 16 vCPUs (AMD EPYC, Intel Xeon).", "HSE06 single point in our DFT code, 4 runs (164 atoms): 832 to 1,126 s each on 16 vCPUs (AMD EPYC, Intel Xeon)."]}